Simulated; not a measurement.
{"formula": "Rh3Sn2", "space_group": "P-3m1", "property": "electric field gradients and quadrupole couplings", "method": {"name": "r²SCAN", "program": "dft", "known_error": "In our tests on 74 crystals, 83 quadrupole couplings of various elements lay typically 10% from the measured ones, and within 25% four times in five, though small ones can be far off."}, "notes": ["The gradients are for atoms at rest. Vzz is the tensor's principal value of largest size. A site's number counts its element's sites in the structure's order.", "Spin–orbit coupling is left out, which can move the gradients at and beside Sn. In our tests it moved some heavy elements' by next to nothing, and Bi's in Bi₂Se₃ by over half."], "caution": "Some of these results are doubtful; see the notes after them.", "structure": {"cell": {"a": 4.359, "c": 5.409}, "sites": [["Rh", "1a", 0, 0, 0], ["Rh", "2d", "1/3", "2/3", 0.3178], ["Sn", "2d", "1/3", "2/3", 0.7995]], "relaxed_in": "r²SCAN", "starting_structure": "a calculated one from the Open Quantum Materials Database"}, "values": {"sites": {"Rh1": {"Vzz_1e21_V_per_m2": -4.51, "asymmetry": 0.0, "Vzz_axis": "along c"}, "Rh2": {"Vzz_1e21_V_per_m2": 2.13, "asymmetry": 0.0, "Vzz_axis": "along c (towards a neighbouring Sn)"}, "Sn": {"Vzz_1e21_V_per_m2": 5.63, "asymmetry": 0.0}}}, "ground_state": {"method": "r²SCAN", "program": "dft", "energy_above_hull_meV_per_atom": 72, "magnetic_order": "none"}, "notes_on_the_results": {"notes": ["By Löwdin's projections, Rh1's d orbitals hold 8.53 electrons, and dxy + dx²−y² − (dxz + dyz)/2 − dz² is −0.16, with z along the axis of Vzz; Rh2's d orbitals hold 8.52 electrons, and dxy + dx²−y² − (dxz + dyz)/2 − dz² is +0.06, with z along the axis of Vzz. These counts move charge from anions to cations, so they compare only between sites with like neighbours, and to about 0.03 electron. A positive imbalance makes Vzz more positive, but uneven p orbitals, which aren't counted, often outweigh it.", "At Sn, a coarser mesh of k-points may change the gradient by up to a quarter, or by 0.04 × 10²¹ V/m² where it is small."]}, "run_times": {"this_property": ["r²SCAN single point with electric field gradients (5 atoms, 4,500 k-points): 7 s on 16 vCPUs (AMD EPYC).", "r²SCAN single point with electric field gradients (5 atoms, 2,304 k-points): 24 s on 4 vCPUs (Intel Xeon).", "r²SCAN single point (5 atoms, 972 k-points): 13 s on 4 vCPUs (AMD EPYC).", "Together these used 4.3 vCPU-minutes."]}}